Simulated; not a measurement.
{"formula": "KSn2Se4", "space_group": "Cm", "property": "band gap under pressure", "method": {"name": "r²SCAN+rVV10, from cells of slightly less and more volume with the shape and atoms relaxed, at 0 K", "program": "dft", "known_error": "In our tests of r²SCAN on nine mostly stiff crystals without moments, the gap's dE/d ln V was on average 1.0 eV from the measured one and its dE/dP 7 meV per GPa, though a soft crystal's error per GPa can be many times that."}, "notes": ["The slopes leave out spin–orbit coupling, which can change them.", "The remaining notes are on the crystal's structure and ground state.", "The gap in r²SCAN+rVV10 is typically 20 to 30% too narrow, by our tests."], "caution": "Some of these results are doubtful; see the notes after them.", "values": {"gap_slope_with_pressure_meV_per_GPa": 45.6, "gap_slope_with_log_volume_eV": -0.88, "least_direct_gap_slope_with_log_volume_eV": -0.01, "hydrostatic_bulk_modulus_GPa": 19.2}, "structure": {"cell": {"a": 6.473, "b": 18.947, "c": 7.422, "beta": 96.8}, "sites": [["K", "4b", 0, 0.1549, 0], ["Sn", "2a", 0.4033, 0, 0.5864], ["Sn", "2a", 0.5083, 0, 0.0933], ["Sn", "4b", 0.4863, 0.189, 0.4058], ["Se", "2a", 0.1772, 0, 0.8365], ["Se", "2a", 0.1845, 0, 0.2864], ["Se", "4b", 0.0077, 0.3351, 0.0803], ["Se", "4b", 0.1175, 0.1879, 0.5032], ["Se", "4b", 0.1801, 0.4025, 0.6148]], "relaxed_in": "r²SCAN+rVV10", "starting_structure": "a calculated one from the Materials Project"}, "ground_state": {"method": "r²SCAN+rVV10", "program": "dft", "energy_above_hull_meV_per_atom": 17, "band_gap_eV": 1.61, "band_gap_with_spin_orbit_eV": 1.6, "magnetic_order": "none"}, "notes_on_the_results": {"notes": ["With 2% less and more volume (steps of 0.02 in ln V), and the shape and atoms relaxed, the pressure changes by +0.41 and −0.36 GPa, which is a bulk modulus of 19.2 GPa. Each 1% of volume changes a by 0.35%, b by 0.28% and c by 0.34%, and the angles too.", "The r²SCAN+rVV10 gap changes by +18 meV when squeezed and by −17 meV when stretched, so dE/d ln V is −0.88 eV and dE/dP is 45.6 meV per GPa.", "The least direct gap changes by 0 meV when squeezed and by 0 meV when stretched, so its dE/d ln V is −0.01 eV and its dE/dP is 0.7 meV per GPa.", "A slope of under 1 eV in the volume is within the method's error, so even its sign is unsure."]}, "run_times": {"this_property": ["r²SCAN+rVV10 relaxation in a fixed cell, 7 runs (14 atoms, 80 k-points): from 31 s (4 steps) to 63 s (7 steps) on 16 vCPUs (AMD EPYC), summing to 5.4 min.", "r²SCAN+rVV10 single point with band energies, 3 runs (14 atoms, 24 k-points, bands at 30 k-points): 11 to 15 s each on 16 vCPUs (AMD EPYC), summing to 39 s.", "Together these used 97 vCPU-minutes."]}}